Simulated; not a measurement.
{"formula": "Zn2SnCl6", "space_group": "C2/c", "property": "orbital make-up of the electronic states", "method": {"name": "r²SCAN+rVV10, with Löwdin's projections of the states", "program": "our DFT code", "known_error": "In our tests on 61 crystals, our DFT code and VASP agreed within 0.05 eV on a centre and 1 point on a share nine times in ten, but another choice of orbitals often changes a share by 10 to 60% of itself, and typically moves a centre by 0.1 eV, or by 0.3 for an early metal's d and 0.7 for a metal's p."}, "notes": ["Our DFT code projects the states on free atoms' orbitals, made orthogonal by Löwdin's method, and our own script averages over energy, so counts and shares are approximate.", "A shell's centre is the mean energy of the middle 80% of its filled states, over all its element's atoms, and its marks are the means around their 10% and 90% points. Its count includes its share of the bonds, so a formally empty shell has one too.", "In our tests against measurement (in arXiv:1505.05245 and arXiv:2007.11150), r²SCAN put the d states of Zn and Cd 1.6 to 3.2 eV too high.", "Energies are from the valence-band top, and states are counted down to −17 eV. A shell may have gaps between its marks, so its centre is a mean and needn't be a level. Weight in a distant band can pull a mark far out, and the centre too.", "The shares of the highest filled and the lowest empty state are means over any states that are degenerate with them. Those within 0.3 eV can differ, since a flatter band nearby can outweigh that state.", "The rest of the states lies in shells that aren't named, such as most elements' outer s, or in no orbital, as between the atoms. Most metals' empty p shells aren't projected on, so their neighbours' counts and shares take in part of that weight.", "These states are calculated without spin–orbit coupling, which would split Sn 5p.", "The remaining notes are on the crystal's structure and ground state.", "The gap of a halide in r²SCAN+rVV10 is typically 25 to 35% too narrow, by our tests."], "structure": {"cell": {"a": 12.614, "b": 11.907, "c": 6.423, "beta": 99.81}, "sites": [["Zn", "8f", 0.1886, 0.0803, 0.3147], ["Sn", "4e", 0, 0.3811, 0.25], ["Cl", "8f", 0.1198, 0.2283, 0.1121], ["Cl", "8f", 0.1309, 0.4002, 0.6572], ["Cl", "8f", 0.1337, 0.08, 0.6323]], "relaxed_in": "r²SCAN+rVV10", "starting_structure": "a calculated one from the Alexandria database"}, "values": {"filled_shells": {"Zn 3d": {"electrons_per_atom": 10.0, "centre_eV": -6.05, "lower_mark_eV": -6.4, "upper_mark_eV": -4.7}, "Sn 5s": {"electrons_per_atom": 1.9, "centre_eV": -4.4, "lower_mark_eV": -7.8, "upper_mark_eV": -0.2}, "Sn 5p": {"electrons_per_atom": 1.3, "centre_eV": null, "lower_mark_eV": null, "upper_mark_eV": -1.9}, "Cl 3p": {"electrons_per_atom": 5.6, "centre_eV": -2.62, "lower_mark_eV": -5.2, "upper_mark_eV": -1.4}}, "shares_within_0.3_eV_of_the_valence_band_top_percent": {"Cl 3p": 63, "Sn 5s": 31, "Sn 5p": 3, "Zn 3d": 1, "the rest": 2}, "shares_within_0.3_eV_of_the_conduction_band_bottom_percent": {"Sn 5p": 60, "Cl 3p": 12, "Sn 5s": 1, "the rest": 28}, "shares_of_the_highest_filled_state_percent": {"Cl 3p": 64, "Sn 5s": 29, "Sn 5p": 3, "Zn 3d": 1, "the rest": 2}, "shares_of_the_lowest_empty_state_percent": {"Sn 5p": 64, "Cl 3p": 11, "the rest": 25}}, "ground_state": {"method": "r²SCAN+rVV10", "program": "our DFT code", "energy_above_hull_meV_per_atom": 38, "magnetic_order": "none"}, "notes_on_the_results": {"notes": ["Part of Sn 5p lies far down, among the s bands, which pull its lower mark down to −15.0 eV, and can pull its centre too, which comes out at −5.03 eV, so neither is given as a value."]}, "run_times": {"this_property": ["Our DFT code, r²SCAN+rVV10 single point with density of states (18 atoms, 36 k-points, 441-point k-mesh for the density of states): 41 s on 16 vCPUs (AMD EPYC)."]}}